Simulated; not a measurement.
{"formula": "FrLiSe", "space_group": "P4/nmm", "property": "spin–orbit splittings at the band edges", "method": {"name": "r²SCAN with spin–orbit coupling", "program": "dft", "known_error": "In our tests on 11 semiconductors with no atom heavier than tellurium, r²SCAN's split-off energies were typically 5% under the measured ones (in Carrier and Wei, arXiv:cond-mat/0403409), while its gaps are usually too narrow, and its spin splittings have had only one test against measurement (Sakano et al., arXiv:1205.3005)."}, "notes": ["The bands, and so the gap, were made self-consistent with spin–orbit coupling, with no atom moved.", "The crystal has an inversion, which with time reversal keeps every level twofold, so no band's spins are split.", "The remaining notes are on the crystal's structure and ground state.", "Nearly all the compounds of Fr from which the hull is built are copies of like elements' compounds, so a missing competing phase is likelier than usual.", "The gap in r²SCAN+rVV10 is typically 20 to 30% too narrow, by our tests.", "With spin–orbit coupling a gap in r²SCAN+rVV10 is usually too narrow, so it needn't be nearer the real one than the gap without."], "values": {"r²SCAN_gap_without_the_coupling_eV": 2.62, "r²SCAN_gap_with_the_coupling_eV": 2.48, "valence_top_at": "Z", "conduction_bottom_at": "Γ", "valence_spin_splitting_meV": 0, "valence_spin_splitting_coefficient_α_eV_Å": 0, "conduction_spin_splitting_meV": 0, "conduction_spin_splitting_coefficient_α_eV_Å": 0}, "structure": {"origin_choice": 2, "cell": {"a": 4.668, "c": 8.143}, "sites": [["Fr", "2c", 0.25, 0.25, 0.344], ["Li", "2a", 0.75, 0.25, 0], ["Se", "2c", 0.25, 0.25, 0.8393]], "relaxed_in": "r²SCAN+rVV10", "starting_structure": "a guess, made by putting other elements into another crystal's structure, with its cell estimated from like compounds, by learned potentials and a fit to DFT's volumes"}, "ground_state": {"method": "r²SCAN+rVV10", "program": "dft", "energy_above_hull_meV_per_atom": 0, "magnetic_order": "none"}, "notes_on_the_results": {"notes": ["Without the coupling, neither edge is a threefold level that lies clear of the other bands, so no split-off energy is given."]}, "run_times": {"this_property": ["r²SCAN single point, 2 runs (6 atoms): 5 s (75 k-points) and 9 s (216 k-points) on 4 vCPUs (Intel Xeon).", "r²SCAN single point with band energies, 2 runs (6 atoms, 75 k-points): 5 s (bands at 12 k-points) and 10 s (bands at 59 k-points) on 4 vCPUs (Intel Xeon).", "r²SCAN+SOC single point with band energies (6 atoms, 75 k-points, with a search for the band edges over many further k-points): 54 s on 16 vCPUs (Intel Xeon).", "Together these used 16 vCPU-minutes."]}}